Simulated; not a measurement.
{"formula": "Y3ZnN", "space_group": "Pnma", "property": "relaxed structure and formation energy", "method": {"name": "r²SCAN", "program": "dft", "known_error": "On compounds other than oxides and halides in our tests, it missed measured formation enthalpies by 0.06 eV per atom and volumes by 1.6% on average. Its competing phases and elements may have used one too. Put on one zero, their energies agreed within 0.13 meV per atom in nine of ten, but about one magnetic run in fifty ended in another state."}, "notes": ["A learned potential took the relaxation's first steps, and DFT finished it. No distortion of lower symmetry was looked for, except any that an order of spins or orbitals brings, so the crystal may be unstable against one.", "The hull is built from a list of measured and predicted phases of these elements, in the same method. Most of those were relaxed by a learned potential and then loosely by DFT, which in a few left the potential's cell as it was.", "In our tests the cohesive energies of 22 transition metals missed by 0.4 eV per atom on average, and a compound carries its elements' errors in proportion.", "The states at the Fermi level are averaged over about 0.1 eV.", "A label such as Y1 counts that element's sites, in the structure's order.", "The formation energy is relative to hcp Y (ferromagnetic in r²SCAN, unlike the real metal; the moments lower it by about 40 meV per atom), hcp Zn and N₂ molecules.", "Our list of phases has no other structure of this formula, so none was compared."], "caution": "Some of these results are doubtful; see the notes after them.", "values": {"formation_energy_eV_per_atom": -0.977, "energy_above_hull_meV_per_atom": 0, "cohesive_energy_eV_per_atom": 4.7, "band_gap_eV": 0.0, "states_at_fermi_level_per_eV_per_atom": 0.1, "unenhanced_sommerfeld_coefficient_mJ_per_K2_per_mol_of_atoms": 0.24, "density_g_per_cm3": 5.41, "volume_Å3_per_atom": 21.26, "magnetic_order": "none", "dimensions_of_bonding": 3, "is_polar": false, "nearest_neighbours_Å": {"Y–N": 2.4, "Y–Zn": 2.86}, "neighbours": {"Y1": "2 N at 2.43 Å (154° apart), 3 Zn (1 at 2.86, 1 at 3.29 and 1 at 3.58 Å) and 8 Y (4 at 3.41, 2 at 3.42 and 2 at 3.43 Å)", "Y2": "2 N at 2.40 Å (160° apart), 3 Zn (1 at 3.00, 1 at 3.09 and 1 at 3.55 Å) and 8 Y at 3.38 to 3.43 Å", "Zn": "9 Y at 2.86 to 3.58 Å", "N": "6 Y (4 at 2.40 and 2 at 2.43 Å) [NY₆ octahedron]"}, "lowest_mixture_of_other_formulas": [{"formula": "Y2Zn", "space_group": "Pnma", "share_of_atoms": 0.6, "formation_energy_eV_per_atom": -0.273, "structure_is_from": "OQMD"}, {"formula": "YN", "space_group": "Fm-3m", "share_of_atoms": 0.4, "formation_energy_eV_per_atom": -1.959, "structure_is_from": "the Materials Project"}], "energy_above_that_mixture_meV_per_atom": -30}, "structure": {"cell": {"a": 6.754, "b": 9.478, "c": 6.641}, "sites": [["Y", "4c", 0.0068, 0.25, 0.0819], ["Y", "8d", 0.2365, 0.041, 0.7358], ["Zn", "4c", 0.4854, 0.25, 0.9876], ["N", "4a", 0, 0, 0]], "relaxed_in": "r²SCAN", "before_relaxation": {"source": "a calculated one from the Alexandria database", "space_group": "Pnma", "cell": {"a": 6.794, "b": 9.52, "c": 6.668}, "sites": [["Y", "4c", 0.0104, 0.25, 0.0816], ["Y", "8d", 0.2301, 0.0406, 0.729], ["Zn", "4c", 0.4772, 0.25, 0.9865], ["N", "4a", 0, 0, 0]]}}, "notes_on_the_results": {"notes": ["No lower state came from starting with parallel spins.", "It has no gap, as the valence and conduction bands overlap, by at least 0.36 eV.", "Its bands, in r²SCAN, touch or overlap only slightly, and that functional can close a real gap."]}, "run_times": {"relaxation_and_ground_state": ["The learned potential PET-MAD, first guess at the structure, which DFT may not use (20 atoms): 10 s on 4 vCPUs (AMD EPYC).", "r²SCAN single point, 2 runs (20 atoms): 18 s (72 k-points, light settings) and 29 s (24 k-points, spin-polarised) on 4 vCPUs (AMD EPYC).", "r²SCAN single point, 3 runs (20 atoms): from 13 s (216 k-points) to 14 s (72 k-points, spin-polarised, light settings) on 16 vCPUs (AMD EPYC), summing to 41 s.", "r²SCAN relaxation (20 atoms, 96 k-points, 7 steps): 24 s on 16 vCPUs (AMD EPYC).", "r²SCAN single point with band energies, 3 runs (20 atoms, 120 k-points): from 10 s (bands at 17 k-points) to 22 s (bands at 126 k-points) on 16 vCPUs (AMD EPYC), summing to 45 s.", "Together these used 33 vCPU-minutes."]}}